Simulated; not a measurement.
{"formula": "FeCr2O4", "space_group": "I4_1/amd", "property": "a structure, formation energy and energy above competing phases from up to four learned potentials", "method": {"name": "a look by learned potentials, starting from the crystal as relaxed in r²SCAN+U (U = 2.5 eV on Fe and 1 eV on Cr)", "program": "UPET 0.3.1; MACE 0.3.16; ASE 3.30", "run_in": "the learned potential PET-OMATPES", "as_run": ["Learned potentials relaxed the crystal again, with its symmetry kept, so the structure and all values here come from their relaxations and not from DFT's. They give no moments and no gap. This is PET-OMATPES's structure."], "in_general": "Up to four learned potentials, and not DFT, relax the crystal, its elements and its likeliest competing phases: PET-MAD 1.6 and PET-OMATPES, which learned r²SCAN, and PET-OMat and MACE-MPA-0, which learned PBE. The first that suits it gives the values. None has dispersion or tells magnetic orders apart. For nine in ten dense, nonmagnetic crystals, volume was within 1% of r²SCAN's, and energy above competing phases within 25 meV per atom. ASE relaxes each structure, and our own scripts compare their energies. A gas is taken as a solid, with a fixed correction to r²SCAN's gas in the potentials that learned that functional."}, "notes": ["potential | learned from | space group | volume (Å³ per atom) | formation energy (eV per atom) | height above the lowest mixture (meV per atom) | height above the formula's lowest other listed structure (meV per atom)", "Fixed settings of the potentials' relaxations of a crystal and its competing phases, unless a run says otherwise: BFGS moves the atoms and the cell together, in steps of up to 0.15 Å, until the forces are under 0.003 eV/Å or ten energies in a row lie within 0.04 meV per atom. It stops after 300 steps, or fewer in a cell of over 20 atoms, and has then settled only if its energy moved by under 2 meV per atom in the last fifth of those steps."], "values": {"volume_in_a_learned_potential_at_its_own_relaxed_structure_in_Å³_per_atom": 10.51, "formation_energy_in_a_learned_potential_at_its_own_relaxed_structures_in_eV_per_atom": -2.176, "energy_above_competing_phases_in_a_learned_potential_at_its_own_relaxed_structures_in_meV_per_atom": -21}, "structure": {"origin_choice": 2, "cell": {"a": 5.895, "c": 8.522}, "sites": [["Fe", "4a", 0, 0.75, 0.125], ["Cr", "8d", 0, 0, 0.5], ["O", "16h", 0, 0.0228, 0.2658]], "relaxed_in": "r²SCAN+U (U = 2.5 eV on Fe and 1 eV on Cr)", "starting_structure": "a measured one from the Crystallography Open Database"}, "notes_on_the_results": {"notes": ["Learned potentials relaxed the crystal again, with its symmetry kept, so the structure and all values here come from their relaxations and not from DFT's. They give no moments and no gap. This is PET-OMATPES's structure.", "Relaxed FeCr₂O₄: space group Fd-3m, 14 atoms in the primitive cell, 10.51 Å³ per atom, 5.05 g/cm³", "{\"group\": \"Fd-3m\", \"origin\": 2, \"cell\": {\"a\": 8.381}, \"sites\": [[\"Fe\", \"8a\", 0.125, 0.125, 0.125], [\"Cr\", \"16d\", 0.5, 0.5, 0.5], [\"O\", \"32e\", 0.262, 0.262, 0.262]]}", "The crystal began in space group I4_1/amd with 14 atoms in the primitive cell, and ended within 0.03 Å of this higher symmetry.", "Neighbours: Fe has 4 O at 1.99 Å [FeO₄ tetrahedron]. Cr has 6 O at 2.00 Å [CrO₆ octahedron, angles 84 to 96°]. O has 1 Fe at 1.99 Å and 3 Cr at 2.00 Å. The shortest Cr–Cr distance is 2.96 Å, Fe–Cr 3.47 Å and Fe–Fe 3.63 Å.", "PET-OMATPES | r²SCAN | Fd-3m | 10.51 | −2.176 | −21 | −50", "PET-OMat | PBE | Fd-3m | 11.15 | not given | not given | −84", "MACE-MPA-0 | PBE | Fd-3m | 11.14 | not given | not given | −158", "Each potential's energies are on its own scale. It relaxed the elements too, and the listed phases that were likeliest to compete: 12 compounds of other formulas and one other structure of this formula. In PET-OMATPES the energy above these competing phases is −21 meV per atom, which is the height above the mixture.", "PET-MAD is left out, since it learned from calculations without spin. PET-OMat and MACE-MPA-0 learned the oxides and fluorides of Cr and Fe with a Hubbard U and the metal without, so those energies can't be compared. Given the above, the following numbers count as no result, and can be far off. PET-MAD gave a volume of 9.25 Å³ per atom, a formation energy of −1.561 eV per atom, a height of 227 meV per atom above the lowest mixture and a height of 48 meV per atom above the formula's lowest other listed structure. PET-OMat gave a formation energy of −0.865 eV per atom and a height of 12 meV per atom above the lowest mixture. MACE-MPA-0 gave a formation energy of −0.838 eV per atom and a height of −47 meV per atom above the lowest mixture.", "In PET-OMATPES, the lowest mixture is 57% Cr₂O₃ (from the Materials Project, space group R-3c), 40% Fe₂CrO₄ (structure by analogy, space group C2/c) and 3% elemental Fe (space group Im-3m), by atoms. In PET-OMat and MACE-MPA-0, it is 71% Cr₂O₃ (from the Materials Project, space group R-3c), 24% Fe₂O₃ (from the Materials Project, space group R-3c) and 5% elemental Fe (space group Im-3m), by atoms. In PET-MAD, it is 48% Cr₂O₃ (from the Materials Project, space group R-3c), 48% FeCrO₃ (from the Materials Project, space group R-3) and 5% elemental Fe (space group Im-3m), by atoms. In each potential, the formula's lowest other listed structure is FeCr₂O₄ (from the Materials Project, space group Pnma).", "PET-OMATPES learned plain r²SCAN, with no Hubbard U and no fitted references, so its energies aren't on the scale of a ground state in r²SCAN+U. The two that learned PBE differ by over 40 meV per atom in a height, although their atoms are arranged alike, so at least one of them is far off here.", "Relaxing the crystal took 6 steps in PET-OMATPES (from PET-OMat's result), 10 steps in PET-OMat and 11 steps in MACE-MPA-0."]}, "run_times": {"this_calculation": ["The learned potentials MACE-MPA-0, PET-MAD, PET-OMat and PET-OMATPES, relaxation in each, 20 runs: from 20 s (14 atoms) to 61 s (28 atoms) on 4 vCPUs (AMD EPYC), summing to 11 min."]}}